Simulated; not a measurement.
{"formula": "Tl3Pr2DyTe6", "space_group": "C2/m", "property": "refractive index and optical absorption", "method": {"name": "r²SCAN+rVV10 by independent particles, moved to HSE06's gap, without excitons, local fields, phonons or spin–orbit coupling", "program": "our DFT code", "known_error": "We have no test with 4f electrons held in the core, and in our tests on 54 other crystals with direct gaps over 1.2 eV, it missed the refractive index measured below the gap by 3% on average."}, "notes": ["The onsets share the error of HSE06's gap. In our tests on six semiconductors with 4f electrons in the core, HSE06's gap was narrower than the measured one, mostly an edge of absorption, by 0.35 eV on average and by up to 0.6.", "Coordinates of k are in the reciprocal axes of the conventional cell.", "The remaining notes are on the crystal's structure and ground state.", "Pr and Dy are calculated as trivalent, with their 4f electrons held in the core, so those moments and levels are left out. Their PAW files are pslibrary's, regenerated with an added f projector that was set by agreement with VASP.", "Without spin–orbit coupling, a narrow gap in r²SCAN+rVV10 of a compound of Sb, Te, Hg or Tl can be too wide as well as too narrow.", "With spin–orbit coupling a gap in r²SCAN+rVV10 is usually too narrow, so it needn't be nearer the real one than the gap without.", "The ground state's values with spin–orbit coupling are our DFT code's without it, plus the changes that VASP finds in r²SCAN, since our DFT code can't add it with our PAW files that hold 4f electrons in the core."], "caution": "Some of these results are doubtful; see the notes after them.", "structure": {"cell": {"a": 7.811, "b": 13.525, "c": 8.483, "beta": 107.87}, "sites": [["Tl", "2a", 0, 0, 0], ["Tl", "4g", 0, 0.3301, 0], ["Pr", "4h", 0, 0.1661, 0.5], ["Dy", "2d", 0, 0.5, 0.5], ["Te", "4i", 0.2513, 0, 0.7239], ["Te", "8j", 0.2353, 0.3382, 0.7208]], "relaxed_in": "r²SCAN+rVV10", "starting_structure": "a calculated one from the Alexandria database"}, "values": {"refractive_index_at_long_wavelengths": 3.01, "electronic_permittivity": 9.07, "refractive_index_at_589_nm": 3.59, "refractive_index_at_589_nm_by_polarisation": {"along b": 3.59, "at 19° from a": 3.59, "at 37° from c": 3.61}, "birefringence_at_long_wavelengths": 0.021, "birefringence_at_589_nm": 0.023, "abbe_number": null, "onset_of_direct_absorption_at_1_per_μm_eV": 2.16, "onset_above_band_gap_eV": 1.22, "onset_of_direct_absorption_at_10_per_μm_eV": 2.71, "direct_absorption_at_589_nm_per_μm": 0.2, "efficiency_of_an_ideal_solar_cell_0.5_μm_thick_by_direct_absorption_percent": 6.7}, "ground_state": {"method": "r²SCAN+rVV10", "program": "our DFT code", "energy_above_hull_meV_per_atom": 3, "magnetic_order_without_4f_moments": "none"}, "notes_on_the_results": {"notes": ["Every transition is moved up by 0.25 eV, which makes the least direct gap 1.73 eV, as in HSE06. The band gap in HSE06 is 0.94 eV, and without phonons nothing is absorbed between the two.", "The transition across r²SCAN+rVV10's least direct gap, at the zone-boundary point k = (0, 0, 0.5), is forbidden or nearly so: its Kane energy 2|p|²/m is under 0.01 eV. The first transition at that point whose mean Kane energy is 1 eV or more lies 1.01 eV higher.", "Direct absorption that is under 1 per μm, but can still matter in a thick piece, begins at the least direct gap of 1.73 eV.", "The polarisations' onsets lie close together: their spread, from where one reaches 1 per μm to where all do, is 0.03 eV.", "Up to 9 eV, the mean ε₂, smoothed by 0.1 eV, has peaks of 12 at 3.0 eV and 19 at 4.4 eV.", "Light of 589 nm lies above the direct gap, so the index there is the real part of a complex one, which we haven't tested and which can change fast with the wavelength. The mean index rises by 0.5982 from 656 to 486 nm, for an Abbe number of 4.3, which doesn't count, since the crystal absorbs at or near those wavelengths.", "Sunlight (AM1.5G) offers 51.3 mA/cm² above the band gap of 0.94 eV, of which a film 500 nm thick on a mirror, with no reflection at its front, absorbs 11.7 by direct transitions. With only the radiative loss of a perfect absorber with that gap, a film's efficiency would be 6.7%. With so indirect a gap a real film also absorbs with a phonon's help, as silicon does, and could be far more efficient.", "If p, d or f levels of Tl and Te form a band edge, spin–orbit coupling mixes them, which can brighten a weak or forbidden transition, though not one that parity forbids. The 4f electrons of Pr and Dy are held in the core, so every transition from or to them is missing, and the real crystal can absorb light below these onsets.", "Spin–orbit coupling, which is left out, narrows the least direct gap by an estimated 0.20 eV, and may move the onsets by as much. The absorption at 589 nm could then be much stronger.", "The remaining notes are on the crystal's structure and ground state.", "The ground state's band edges weren't searched for again with spin–orbit coupling, so its gap with that may be too wide."]}, "run_times": {"this_property": ["Our DFT code, HSE06 single point with band energies (12 atoms, 36 k-points, bands at 4 k-points): 66 s on 32 vCPUs (AMD EPYC).", "Our DFT code, r²SCAN+rVV10 single point with independent-particle optics (12 atoms, 84 k-points, 172 bands, k·p interpolation between the k-points): 73 s on 16 vCPUs (Intel Xeon).", "Our DFT code, r²SCAN+rVV10 single point with independent-particle optics (12 atoms, 84 k-points, 1 k-point for the optics, 36 empty bands): 31 s on 16 vCPUs (Intel Xeon).", "Together these used 63 vCPU-minutes."]}}